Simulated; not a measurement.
{"molecule": "AlMe2(SiCl3)", "what": "The cross section and rate for the ionisation of dimethyl(trichlorosilyl)aluminium by electrons, with its polarisability, in the gas", "formula": "C2H6AlCl3Si", "ligands": {"Me": "methyl", "SiCl3": "trichlorosilyl"}, "about": "Each species is calculated as one molecule in vacuum, in its lowest form found. Molecules are chosen to fill series, and some have never been made.", "series": ["The ions of MMe2(SiCl3), in the gas", "The ions of AlMe2X, in the gas"], "method": {"structure": "The lowest form found of the neutral, a singlet, from starts that the learned potential OrbMol-v2 proposed. It was relaxed in ωB97X-D3(BJ), in PySCF.", "cross_section": "The binary-encounter-Bethe (BEB) model of Kim and Rudd (Phys. Rev. A 50, 3954), a formula with no fitted constant, on the binding and kinetic energies of Hartree–Fock orbitals from PySCF 2.15.1. Those are in def2-TZVP. The level with the largest share (95%) of the orbital that ωB97X-D3(BJ)'s ion lacks is moved to ωB97M-V's vertical ionisation energy, as is any that lies above that, and the others keep Hartree–Fock's energies, which are often too deep. The rates depend strongly on those levels, so they're rougher than the peak. It's the total over all the ions that a collision gives, but leaves out excitation followed by autoionisation. Orbitals of like energies are listed together. Atoms beyond Ne have that basis uncontracted, and SBKJC core potentials, after Huo and Kim (Chem. Phys. Lett. 319, 576). Ionisation from those cores is left out.", "on_G₀W₀'s_levels": "The same sum, on ωB97X-D3(BJ)'s orbitals in that basis, with their binding energies from PySCF's G₀W₀ (density-fitted, by analytic continuation), and with no level moved. Each estimates a band of the photoelectron spectrum, without spin–orbit coupling, though beyond about 20 eV a real band often breaks up into satellites. Levels that DFT puts deeper than 40 eV only keep DFT's energies, and are marked so. A level's make-up is Löwdin's, in the free atoms' orbitals.", "dipole_and_polarisability": "ωB97M-V without its VV10 term, in PySCF, with all electrons in x2c-TZVPPall and diffuse functions. The polarisability is the electronic part alone, from the dipole in small static fields."}, "checks_against_measurements": ["On 13 measured peak cross sections of main-group molecules (etchants, CO2 and halides of Si, Ga, Ge and Sn), BEB on Hartree–Fock's levels is off by a mean of 1.54 Å² (20.6%), and it misses the limits that were set beforehand (20% in values, 50% in their differences, and 85% of those with the right sign). Its mean signed error is -9.8%, and its largest is 3.71 Å². Its differences between related molecules are 38% off, and 10 of the 11 that are clearly not zero have the right sign. On those 13, BEB on G₀W₀'s levels is off by 22.7%, and misses the limits too. On 7 more (alcohols, oxides of nitrogen and C2H2), which are too few to judge, the two are off by 12.5% and 20.6%, or 16.1% and 19.5% with a rough value for SiMe4.", "The rates, and the cross sections away from the peak, aren't checked.", "On 240 measured photoelectron bands up to 20 eV, of 50 small closed-shell molecules with no metal (matched in order), G₀W₀ is off by a mean of 0.24 eV (1.6%) and at most 1.0 eV, which passes the limit of 3% that was set beforehand. On 58 measured first bands of closed shells, many with heavy atoms, G₀W₀ is off by a mean of 0.15 eV (1.3%) and at most 0.5 eV, which passes the limit of 3% that was set beforehand. Radicals' aren't checked.", "On 16 measured polarisabilities (of hydrides, halides, three metallocenes and OsO4), ωB97M-V is off by a mean of 0.31 Å³ (3.6%), which passes the limit of 6% that was set beforehand, as do its trends. It had no case like this one, so this counts as unchecked."], "vertical_ionisation_energy_eV": {"ωB97M-V": 9.46, "PBE0-D3(BJ)": 9.23, "r²SCAN-D4": 9.05, "B2GP-PLYP-D3(BJ)": 9.41, "CCSD(T)": 9.58}, "Hartree–Fock_orbitals_[binding_eV,kinetic_eV,electrons]": [[10.2, 21.4, 2, "moved to the ionisation energy"], [11.4, 27.0, 2], [12.2, 24.9, 2], [12.6, 24.2, 4], [13.4, 22.5, 4], [13.7, 21.3, 2], [14.9, 24.5, 6], [15.2, 21.5, 6], [15.4, 19.8, 2], [18.9, 15.7, 2], [25.3, 31.8, 4], [29.7, 14.8, 4], [30.8, 12.4, 2], [305.0, 435.9, 4]], "BEB_cross_section_Å²": {"10 eV": 0.0998, "12 eV": 0.549, "15 eV": 2.42, "20 eV": 7.65, "30 eV": 14.5, "50 eV": 19.8, "70 eV": 20.6, "100 eV": 19.7, "200 eV": 15.1, "500 eV": 8.59, "1000 eV": 5.14}, "its_peak": {"eV": 68, "Å²": 20.6}, "BEB_rate_coefficient_for_Maxwellian_electrons_m³_per_s": {"kT = 2 eV": {"value": 4.1e-16, "with_the_methods'_highest_and_lowest_ionisation_energies": [4e-16, 4.8e-16]}, "kT = 3 eV": {"value": 3.7e-15, "with_the_methods'_highest_and_lowest_ionisation_energies": [3.6e-15, 4e-15]}, "kT = 5 eV": {"value": 2.6e-14, "with_the_methods'_highest_and_lowest_ionisation_energies": [2.6e-14, 2.7e-14]}, "kT = 10 eV": {"value": 1.4e-13, "with_the_methods'_highest_and_lowest_ionisation_energies": [1.4e-13, 1.5e-13]}}, "on_G₀W₀'s_levels": {"G₀W₀_levels_[binding_eV,kinetic_eV,electrons,make-up]": [[9.8, 22.2, 2, "37% Cl 3p"], [10.8, 27.7, 2, "75% C 2p"], [11.5, 25.2, 2, "100% Cl 3p"], [11.8, 24.4, 4, "97% Cl 3p"], [12.5, 22.6, 4, "98% Cl 3p"], [12.8, 21.4, 2, "48% Cl 3p, 32% C 2p"], [14.2, 22.4, 2, "53% C 2p, 26% H 1s"], [14.2, 25.3, 6, "57% C 2p, 36% H 1s"], [14.3, 21.4, 4, "74% Cl 3p"], [14.4, 17.9, 2, "28% C 2p, 25% Cl 3p"], [17.4, 15.6, 2, "46% Cl 3p, 28% Si 3s"], [22.3, 32.5, 4, "52% C 2s, 38% H 1s"], [25.0, 15.0, 4, "86% Cl 3s"], [26.0, 12.2, 2, "74% Cl 3s"], [279.1, 435.5, 4, "99% C 1s", "DFT's"]], "BEB_cross_section_Å²": {"10 eV": 0.0391, "12 eV": 0.623, "15 eV": 3.39, "20 eV": 9.25, "30 eV": 16.8, "50 eV": 22.3, "70 eV": 22.9, "100 eV": 21.7, "200 eV": 16.5, "500 eV": 9.32, "1000 eV": 5.56}, "its_peak": {"eV": 66, "Å²": 23.0}, "BEB_rate_coefficient_for_Maxwellian_electrons_m³_per_s": {"kT = 2 eV": 5e-16, "kT = 3 eV": 4.6e-15, "kT = 5 eV": 3.2e-14, "kT = 10 eV": 1.7e-13}, "agreement": "Its first level, at 9.77 eV, is 3% above ωB97M-V's vertical ionisation energy. Its peak is 12% above that on Hartree–Fock's levels, and its rate at kT = 3 eV is 23% above theirs."}, "in_ωB97M-V": {"dipole_moment_D": 3.33, "mean_polarisability_Å³": 18.0}, "atoms_in_ωB97X-D3(BJ)_Å": "Al 0.000 0.000 0.000; C 1.256 0.384 -1.432; H 1.583 -0.553 -1.916; H 2.157 0.919 -1.091; H 0.776 0.985 -2.224; C 0.231 0.325 1.902; H -0.549 1.014 2.270; H 0.105 -0.611 2.474; H 1.213 0.753 2.159; Cl -3.702 -0.417 0.488; Si -2.107 -1.057 -0.641; Cl -2.623 -0.755 -2.608; Cl -1.989 -3.097 -0.374", "run_times": ["ωB97X-D3(BJ) relaxations of a neutral species, with its vibrations, and its single points in four functionals and with spin–orbit coupling, and its ions at that structure, its Hartree–Fock orbitals and its dipole in small fields, in PySCF (13 atoms): 704 s on 8 vCPUs (AMD EPYC).", "ωB97X-D3(BJ) single points of a neutral and its cation, with the neutral's Hartree–Fock orbitals and G0W0 levels, in PySCF (13 atoms): 157 s on 8 vCPUs (AMD EPYC)."]}